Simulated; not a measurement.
{"formula": "LaEuPd4P4", "space_group": "P4/mmm", "property": "Mössbauer parameters", "of": {"nucleus": "151Eu"}, "method": {"name": "r²SCAN", "program": "dft", "known_error": "In our tests its isomer shifts missed 26 measured ones by 1.3 mm/s on average, of a range of 14."}, "notes": ["The parameters are for atoms at rest. Velocities are for the γ ray of 21.54 keV. The coupling is eQVzz, for the ground level's tabulated quadrupole moment Q of +903 mb (Stone, IAEA, INDC(NDS)-0833, 2021).", "The isomer shift is against EuF₃, from the density at the nucleus by a straight line that is fitted to the measured shifts of 26 sites. It spreads the shifts of Eu(II) about half as widely again as they are measured. For Eu(III) it has held only in oxides and a fluoride. Beside Cl and Br, r²SCAN left that ion partly divalent, and its shift 4 mm/s too low. We haven't compared this nucleus's calculated couplings with measured ones.", "Spin–orbit coupling is left out, which can move the gradients at and beside Eu. In our tests it moved some heavy elements' by next to nothing, and Bi's in Bi₂Se₃ by over half.", "The gradients are those of the magnetic state, whose order, uneven filling of the orbitals or slight distortion can give a site a gradient or an asymmetry that the structure's symmetry forbids.", "In a metal, Eu that is really trivalent or of intermediate valence can come out too nearly divalent, with a shift that is several mm/s too low.", "The remaining notes are on the crystal's structure and ground state.", "r²SCAN puts Eu's filled 4f levels too high, which narrows the gap of a compound of divalent Eu or closes it, and its volume can be 5% too small.", "r²SCAN can choose the wrong magnetic order in a metal."], "caution": "The crystal's structure or ground state is in some doubt; see the notes after the results.", "structure": {"cell": {"a": 4.195, "c": 9.877}, "sites": [["La", "1a", 0, 0, 0], ["Eu", "1d", 0.5, 0.5, 0.5], ["Pd", "4i", 0, 0.5, 0.2528], ["P", "2g", 0, 0, 0.3882], ["P", "2h", 0.5, 0.5, 0.1143]], "relaxed_in": "r²SCAN", "starting_structure": "a guess, made by putting other elements into another crystal's structure, and relaxing or resizing it with learned potentials"}, "values": {"sites": {"Eu": {"isomer_shift_mm_per_s": -8.7, "quadrupole_coupling_mm_per_s": -3.52, "Vzz_1e21_V_per_m2": -2.8, "asymmetry": 0.12, "Vzz_axis": "along c"}}}, "ground_state": {"method": "r²SCAN", "program": "dft", "energy_above_hull_meV_per_atom": 11, "magnetic_order": "antiferromagnetic", "kind_of_order_is_decided_in_this_method": false}, "notes_on_the_results": {"notes": ["No hyperfine field is given, since in our tests at Eu and Gd its contact part was 3 to 8 times the whole measured field.", "The remaining notes are on the crystal's structure and ground state.", "The magnetic order is undecided, since the lowest states are too close to rank with confidence."]}, "run_times": {"this_property": ["r²SCAN single point with electric field gradients, 2 runs (20 atoms, spin-polarised): 21 s (280 k-points) and 4.7 min (576 k-points) on 16 vCPUs."]}}